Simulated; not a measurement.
{"formula": "Co2Ge", "space_group": "P6_3/mmc", "property": "magnetic ground state among collinear orders", "method": {"name": "r²SCAN", "program": "dft", "known_error": "On metals of V to Ni other than oxides and halides in our tests, it told rightly whether a magnet has a net moment or is an antiferromagnet in 82 of 96, made strong magnets' net moments 14% too large on average, and gave moments to 13 of 22 that have no magnetic order."}, "notes": ["The moments are spins alone, and a site's is that within a sphere whose radius is about 0.4 of its atom's shortest bond.", "A label such as Co1 counts that element's sites, in the structure's order.", "A real form can lie above another if it is made at high pressure or temperature. DFT can also misrank two forms, as r²SCAN puts rutile above anatase, and hcp Co above bcc.", "r²SCAN puts the magnetic metals Cr, Fe and Co too low in energy beside many of their compounds, so one that has been made can seem unstable, most of all where that element is among its competing phases.", "r²SCAN can give a metal moments that are too large, or that the real one lacks, and can choose the wrong order."], "caution": "Some of these results are doubtful; see the notes after them.", "values": {"magnetic_order": "antiferromagnetic", "kind_of_order_is_decided_in_this_method": true, "net_moment_μB_per_formula_unit": 0.0, "site_moments_μB": {"Co1": [1.57, -1.57], "Co2": [0.55, -0.55]}, "list_of_orders": [{"order": "the ground state's order (spins opposed in none of the Co1–Co1 pairs at 2.45 Å, 2/3 of the Co1–Co2 pairs at 2.62 Å and 2/3 of the Co2–Co2 pairs at 3.38 Å)", "energy_meV_per_magnetic_atom": -32}, {"order": "spins opposed in none of the Co1–Co1 pairs at 2.45 Å, 1/3 of the Co1–Co2 pairs at 2.62 Å and 2/3 of the Co2–Co2 pairs at 3.38 Å", "energy_meV_per_magnetic_atom": -24}, {"order": "parallel spins", "energy_meV_per_magnetic_atom": 0}, {"order": "spins opposed in all of the Co1–Co1 pairs at 2.45 Å, half of the Co1–Co2 pairs at 2.62 Å and all of the Co2–Co2 pairs at 3.38 Å", "energy_meV_per_magnetic_atom": 36}]}, "structure": {"cell": {"a": 4.034, "c": 4.901}, "sites": [["Co", "2a", 0, 0, 0], ["Co", "2c", "1/3", "2/3", 0.25], ["Ge", "2d", "1/3", "2/3", 0.75]], "relaxed_in": "r²SCAN", "starting_structure": "a calculated one from the Materials Project"}, "ground_state": {"method": "r²SCAN", "program": "dft", "energy_above_hull_meV_per_atom": 138}, "notes_on_the_results": {"notes": ["By their coarse meshes of k-points, the list's energies can be several meV off.", "Another structure of this formula, one from the Materials Project in space group Pnma, lies 56 meV per atom below the crystal.", "Spins are parallel out to 2.45 Å, and opposed in 2/3 of the Co1–Co2 pairs at 2.63 Å and in 2/3 of the Co2–Co2 pairs at 3.38 Å. The spins form alternating (110) layers, 2.0 Å apart.", "This is the lowest state found from ten collinear starts. The list's distances and energies, per Co, are from rougher runs with fewer k-points, on the structure relaxed from parallel spins. With the two compared states relaxed and with the full k-points, this state lies 40 meV per Co below parallel spins. The list leaves out further states, from +12.6 up.", "By our own fit to the orders' energies, the couplings compete. So a non-collinear order, which this search leaves out, may be lower.", "In its magnetic order, a distortion strains the crystal by up to 1.3% and shifts atoms by up to 0.09 Å, which is averaged out in the structure that is given."]}}